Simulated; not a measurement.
{"formula": "Ba2ZnSe3", "space_group": "Pnma", "property": "surface energy and band edges", "of": {"face": "(1 0 1)", "termination": "half a plane of Zn, with 2 Se at 0.77 Å beneath it as cut"}, "method": {"name": "r²SCAN+rVV10 on a slab, with HSE06 for the band edges that are marked so", "program": "dft", "known_error": "In our tests on ten faces, ionisation energies were on average 0.4 eV off in HSE06 and 0.8 in r²SCAN, and up to 1.1 and 1.7 too low (MgO), and seven faces' affinities 0.3 and 0.4 eV off on average, and up to 0.9 and 1.2; the surface energy is untested."}, "notes": ["The band edges are the crystal's own, and leave out the face's states in the gap.", "The cut leaves half of one plane on each side, and a face that ends in a whole plane can have very different values.", "The cut breaks 11.4 Ba–Se (3.26 to 3.39 Å) and 2.3 Zn–Se (2.45 Å) bonds per nm², for the two new faces together.", "The slab is bare and stoichiometric. A learned potential (PET-OMat) chose its cut and starting positions, from which r²SCAN+rVV10 relaxed it, with its middle held. A reconstruction may have been missed.", "The remaining notes are on the crystal's structure and ground state.", "The gap in r²SCAN+rVV10 is typically 20 to 30% too narrow, by our tests."], "values": {"surface_energy_J_per_m2": 0.67, "ionisation_energy_eV": 5.31, "electron_affinity_eV": 3.19, "ionisation_energy_hse06_eV": 5.57, "electron_affinity_hse06_eV": 2.96, "gap_at_face_eV": 1.82, "filled_surface_states_above_valence_top_eV": 0.3, "tensile_surface_stress_averaged_over_directions_N_per_m": 0.7, "outer_atoms_move_out_from_slab_middle_A": {"Zn": -0.58}}, "structure": {"cell": {"a": 9.105, "b": 4.402, "c": 17.648}, "sites": [["Ba", "4c", 0.0816, 0.25, 0.2121], ["Ba", "4c", 0.2505, 0.25, 0.9562], ["Zn", "4c", 0.1372, 0.25, 0.6355], ["Se", "4c", 0.1823, 0.25, 0.7731], ["Se", "4c", 0.375, 0.25, 0.5708], ["Se", "4c", 0.4934, 0.25, 0.1017]], "relaxed_in": "r²SCAN+rVV10", "starting_structure": "a calculated one from the Materials Project", "slab": {"atoms": 72, "thickness_A": 24.3, "surface_cell": {"a": 4.4, "b": 19.86, "gamma": 90.0}}}, "ground_state": {"method": "r²SCAN+rVV10", "program": "dft", "energy_above_hull_meV_per_atom": 0, "magnetic_order": "none"}, "notes_on_the_results": {"notes": ["Another cut of this face gives 0.62 J/m²."]}, "run_times": {"this_property": ["The learned potential PET-OMat, first guess at the structure, which DFT may not use (24 atoms): 12 s on 4 vCPUs (AMD EPYC).", "The learned potential PET-OMat, screening and relaxations of candidate slabs, 3 runs (at most 128 atoms): from 61 s (1 face) to 6.5 min (14 faces) on 16 vCPUs, summing to 9.0 min.", "r²SCAN+rVV10 single point, 13 runs (cell with vacuum): from 10 s (48 atoms, 3 k-points) to 1.8 min (72 atoms, 10 k-points) on 16 vCPUs, summing to 11 min.", "r²SCAN+rVV10 single point, 5 runs (24 atoms): from 20 s (30 k-points) to 71 s (6 k-points, cell with vacuum) on 4 vCPUs, summing to 3.7 min.", "r²SCAN+rVV10 single point (48 atoms, 10 k-points, cell with vacuum): 4 s on one H100 GPU.", "r²SCAN+rVV10 relaxation in a fixed cell, 2 runs (cell with vacuum): 84 s (48 atoms, 4 k-points, 4 steps) and 96 s (24 atoms, 8 k-points, 5 steps) on 4 vCPUs.", "r²SCAN+rVV10 relaxation in a fixed cell, 8 runs (cell with vacuum): from 32 s (48 atoms, 4 k-points, 5 steps) to 2.3 min (72 atoms, 4 k-points, 5 steps) on 16 vCPUs, summing to 8.7 min.", "r²SCAN+rVV10 single point with band energies, 5 runs (cell with vacuum): from 72 s (48 atoms, 15 k-points, bands at 21 k-points) to 6.3 min (72 atoms, 10 k-points, bands at 21 k-points) on 16 vCPUs, summing to 15 min.", "r²SCAN+rVV10 single point with band energies (24 atoms, 18 k-points, bands at 1 k-point): 17 s on 4 vCPUs (AMD EPYC).", "HSE06 single point (24 atoms, 18 k-points): 29 s on 32 vCPUs (Intel Xeon).", "HSE06 single point, 5 runs (cell with vacuum): from 64 s (24 atoms, 6 k-points) to 4.4 min (48 atoms, 3 k-points) on 16 vCPUs, summing to 12 min.", "Together these used 15 vCPU-hours and 4 s of an H100.", "These runs were for 5 cuts of its faces together."]}}